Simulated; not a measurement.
{"formula": "SrIrPtAl5", "space_group": "Imm2", "property": "plasma frequency and Fermi velocity", "method": {"name": "r²SCAN", "program": "The DFT code and BoltzTraP2 26.3.1", "known_error": "In our tests on 28 metals, its plasma frequencies missed the measured ones by 13% in the median and were mostly too high, most of all in the magnets Fe and FeSn, at 1.7 and 2.6 times the measured."}, "notes": ["BoltzTraP2 interpolated the bands from 560 irreducible k-points. The sums over the Fermi surface are at 300 K, without spin–orbit coupling. The plasma frequency is Drude's, unscreened. All electrons are taken to have one mean free path λ, which isn't calculated. Correlations that make electrons heavier are left out."], "structure": {"cell": {"a": 4.109, "b": 7.325, "c": 10.104}, "sites": [["Sr", "2a", 0, 0, 0], ["Ir", "2b", 0, 0.5, 0.2317], ["Pt", "2b", 0, 0.5, 0.7628], ["Al", "2b", 0, 0.5, 0.9986], ["Al", "4d", 0, 0.1864, 0.6613], ["Al", "4d", 0, 0.1923, 0.3381]], "relaxed_in": "r²SCAN", "starting_structure": "a calculated one from the Open Quantum Materials Database"}, "values": {"plasma_frequency_eV": 4.73, "rms_fermi_velocity_1e5_m_per_s": 6.44, "resistivity_times_mean_free_path_1e-16_ohm_m2": 15.0, "lowest_plasma_frequency_eV": 3.84, "highest_plasma_frequency_eV": 5.57, "resistivity_times_mean_free_path_along_best_axis_1e-16_ohm_m2": 11.2, "resistivity_times_mean_free_path_along_worst_axis_1e-16_ohm_m2": 20.7}, "ground_state": {"method": "r²SCAN", "program": "dft", "energy_above_hull_meV_per_atom": 32, "magnetic_order": "none"}, "notes_on_the_results": {"notes": ["The plasma frequency is 5.57 eV along a, 4.61 along c and 3.84 along b, with a root mean square of 4.73. On their own k-mesh, these sums have 0.39 states per eV and atom at the Fermi level.", "The resistivity times λ is 11.2 × 10⁻¹⁶ Ω m² along a, 15.8 along c and 20.7 along b, with a harmonic mean of 15.0."]}, "run_times": {"this_property": ["r²SCAN single point with band energies (8 atoms, 288 k-points, bands at 98 k-points): 25 s on 4 vCPUs (AMD EPYC).", "r²SCAN single point with band energies, 4 runs (8 atoms, 288 k-points): from 9 s (bands at 244 k-points) to 20 s (bands at 560 k-points) on 16 vCPUs (AMD EPYC), summing to 62 s.", "BoltzTraP2, band interpolation and Boltzmann transport, 3 runs (8 atoms, 5 bands): from 11 s (98 irreducible k-points) to 12 s (560 irreducible k-points) on 4 vCPUs (AMD EPYC), summing to 34 s.", "Together these used 20 vCPU-minutes."]}}